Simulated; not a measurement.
{"formula": "UH4C8O6", "space_group": "P-1", "property": "magnetic ground state among collinear orders", "method": {"name": "r²SCAN+rVV10", "program": "dft", "known_error": "On compounds of Ce, Yb and the actinides in our tests, it told rightly whether a magnet has a net moment or is an antiferromagnet in 29 of 41, and gave moments to 30 of 43 that have no magnetic order."}, "notes": ["The values leave out spin–orbit coupling.", "The gap in r²SCAN+rVV10 is typically 20 to 30% too narrow, by our tests.", "With spin–orbit coupling a gap in r²SCAN+rVV10 is usually too narrow, so it needn't be nearer the real one than the gap without."], "structure": {"cell": {"a": 5.04, "b": 5.535, "c": 8.326, "alpha": 90.61, "beta": 86.69, "gamma": 69.89}, "sites": [["U", "1a", 0, 0, 0], ["H", "2i", 0.2189, 0.2105, 0.4947], ["H", "2i", 0.285, 0.4395, 0.2493], ["C", "2i", 0.3413, 0.3374, 0.4958], ["C", "2i", 0.3772, 0.4661, 0.3594], ["C", "2i", 0.4235, 0.237, 0.7838], ["C", "2i", 0.4642, 0.371, 0.6366], ["O", "2i", 0.0092, 0.7335, 0.8762], ["O", "2i", 0.238, 0.1309, 0.789], ["O", "2i", 0.4226, 0.7674, 0.1]], "relaxed_in": "r²SCAN+rVV10", "starting_structure": "a measured one from the Crystallography Open Database"}, "values": {"magnetic_order": "none", "kind_of_order_is_decided_in_this_method": true, "net_moment_μB_per_formula_unit": 0.0}, "ground_state": {"method": "r²SCAN+rVV10", "program": "dft", "energy_above_hull_meV_per_atom": 165}, "notes_on_the_results": {"notes": ["No moments survive from a start with parallel spins."]}}